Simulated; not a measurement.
{"formula": "La4C2Br5", "space_group": "Immm", "property": "optical response and colour of a metal", "method": {"name": "r²SCAN+rVV10", "program": "dft", "known_error": "In our tests on 21 metals, its reflectance near 633 nm missed the measured one by 4 percentage points in the median, but by 19 to 28 in copper, TiN and AuAl₂, and in an earlier test by 38 in VN."}, "notes": ["The spectrum is that of independent particles, without local fields or spin–orbit coupling. The free electrons' damping isn't calculated, but taken as 0.1 eV. The transitions between bands are smeared by 0.1 eV, and their lifetimes, which would smooth peaks and dips, are left out.", "A reflectance is a flat surface's at normal incidence, and the colour is that of its mirror reflection in daylight. They and ε are means over polarisations. The film is free-standing and has that mean ε, and the sunlight is AM1.5G. The sphere is far smaller than the wavelength, and a value for a range is a mean over photon energy. The dip is the lowest clear local minimum from 390 to 750 nm, and its place is only rough.", "The lowest plasmon is taken as the first energy at which ε₁ rises through zero with an ε₂ under 2, or under 5 if that zero is sharp. The strongest peak of energy loss can lie far higher."], "structure": {"cell": {"a": 3.989, "b": 8.294, "c": 18.1}, "sites": [["La", "4g", 0, 0.2949, 0], ["La", "4i", 0, 0, 0.3329], ["C", "4i", 0, 0, 0.4607], ["Br", "2b", 0, 0.5, 0.5], ["Br", "8l", 0, 0.2184, 0.1661]], "relaxed_in": "r²SCAN+rVV10", "starting_structure": "a calculated one from the Materials Project"}, "values": {"unscreened_plasma_energy_of_free_electrons_eV": 1.77, "least_unscreened_plasma_energy_over_polarisations_eV": 0.26, "polarisation_of_plasmon_and_onset": "along a", "lowest_plasmon_eV": 1.05, "interband_onset_eV": 0.49, "width_of_clear_window_above_plasmon_eV": 0.4, "reflectance_percent": {"450 nm": 26, "550 nm": 29, "633 nm": 24, "650 nm": 24}, "permittivity_at_633_nm": {"ε1": 7.4, "ε2": 3.2}, "dip_in_reflectance": {"wavelength_nm": 650, "reflectance_percent": 24}, "interband_ε2": {"0.5 eV": 6.4, "0.75 eV": 0.72, "1 eV": 0.67, "1.25 eV": 1.1, "1.5 eV": 2.3, "2 eV": 3.3, "3 eV": 3.3, "5 eV": 2.6}, "colour_CIELAB": {"L*": 60, "a*": -6, "b*": 1, "C*": 6}, "sunlight_absorbed_by_an_opaque_piece_percent": 73, "daylight_through_a_10_nm_film_percent": 53, "width_of_hyperbolic_range_eV": 0.68, "absorption_of_a_small_sphere_in_water_um2_per_um3": {"400 to 700 nm": 15, "700 to 1350 nm": 4.4}, "mean_interband_ε2_from_800_to_2500_nm": 1.7}, "ground_state": {"method": "r²SCAN+rVV10", "program": "dft", "energy_above_hull_meV_per_atom": 0, "magnetic_order": "none"}, "notes_on_the_results": {"notes": ["The free electrons' plasma energy is 1.77 eV (2.9 along a, 0.9 along b and 0.3 along c). The plasmon is given for light polarised along a, where the crystal conducts best. With the transitions between bands, the lowest plasmon lies at 1.05 eV, where that polarisation's ε₁ rises through zero and ε₂, with the free electrons' part, is 1.2. By axis, the lowest plasmons are: 1.05 eV along a, none under 8 eV (a zero at 0.30 eV is too damped) along b and 3.19 eV (a zero at 0.67 eV is too damped) along c.", "Up to 8 eV, the mean ε₂ of the transitions between bands has local peaks of 6.8 at 0.5 eV, 11 at 2.5 eV and 3.6 at 3.8 eV. For light polarised along a, the ε₂ of the transitions between bands first reaches 1 at 0.49 eV. It stays under 1 from the plasmon up to 1.45 eV, which is a clear window of 0.40 eV.", "At 633 nm, by axis, ε is 2.9 + 3.6i along a, 6.7 + 1.5i along b and 12 + 4.6i along c. Depending on the polarisation, it reflects 18% along a, 20% along b and 33% along c, a contrast of 15 points.", "Between 0.5 and 5 eV, a small sphere of it in water absorbs with its most prominent peak at 0.90 eV, where its cross-section for each volume is 21 μm² per μm³ and ε is −3.3 + 1.5i for the polarisation that absorbs most. The sphere's plasmon needs ε₁ near −3.5 and a small ε₂.", "From 0.3 eV, the lowest energy that is looked at, to 0.98 eV the crystal is hyperbolic: ε₁ is negative for one polarisation and positive for another, and in both larger in size than ε₂. The loss matters least at 0.44 eV, where ε is −34 + 10i along a, 4.0 + 0.95i along b and 13 + 20i along c. Its upper end is set by the negative ε₁, and just beyond it ε is −1.2 + 1.3i along a.", "Its free electrons move almost only along one direction. Such a metal often opens a gap by a Peierls distortion, which needs a larger cell or less symmetry than the relaxation allows. r²SCAN+rVV10 misplaces the f levels of La, so the transitions from or to them are unreliable.", "The remaining notes are on the crystal's structure and ground state.", "An estimate puts this formula's other structure higher. It rests on a stored DFT result in the DFT code's r²SCAN, shifted by a fit to the scale of the DFT code's r²SCAN+rVV10. Only the shift depends on a structure that a learned potential relaxed."]}, "run_times": {"this_property": ["r²SCAN+rVV10 single point with independent-particle optics (11 atoms, 240 k-points, 130 empty bands): 9.2 min on 16 vCPUs (AMD EPYC)."]}}